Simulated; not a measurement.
{"formula": "RbPuGe2Cl8", "space_group": "P-1", "property": "magnetic ordering temperature, exchange couplings and magnons", "method": {"name": "r²SCAN+U (U = 1 eV on Pu) fit to collinear orders' energies, with a classical Monte Carlo", "program": "The DFT code and UppASD 6.0.2", "known_error": "Our tests had too few crystals with such spins to give its error."}, "notes": ["These values belong to the calculated collinear order, which may well not be the real one, and another order would have others.", "The couplings are from the energies of collinear orders, with the relaxed crystal held. 14 runs were made, in cells of up to 24 atoms. The k-meshes have 12 to 16 points.", "The Curie–Weiss temperature is much rougher than an ordering temperature, and can have the wrong sign where couplings compete.", "With the same couplings, quantum spins S would have mean-field and Curie–Weiss temperatures (S + 1)/S times as large as these classical ones.", "With a U the couplings and magnons may still be too strong. Classical spins order too low, which can hide that in the temperature.", "The remaining notes are on the crystal's structure and ground state.", "With spin–orbit coupling a gap in r²SCAN+U is usually too narrow, so it needn't be nearer the real one than the gap without.", "r²SCAN+U can choose the wrong magnetic order, or give one to a crystal that really has none."], "caution": "Some of these results are doubtful; see the notes after them.", "structure": {"cell": {"a": 6.086, "b": 6.897, "c": 9.35, "alpha": 84, "beta": 88.82, "gamma": 87.02}, "sites": [["Rb", "1a", 0, 0, 0], ["Pu", "1b", 0, 0, 0.5], ["Ge", "2i", 0.4796, 0.4624, 0.2642], ["Cl", "2i", 0.2248, 0.8219, 0.2976], ["Cl", "2i", 0.2532, 0.3326, 0.4615], ["Cl", "2i", 0.2813, 0.862, 0.7185], ["Cl", "2i", 0.2595, 0.3828, 0.0882]], "relaxed_in": "r²SCAN+U (U = 1 eV on Pu)", "starting_structure": "a calculated one from the Alexandria database"}, "values": {"curie_temperature_K": null}, "ground_state": {"method": "r²SCAN+U", "program": "dft", "energy_above_hull_meV_per_atom": 67, "magnetic_order": "ferromagnetic", "kind_of_order_is_decided_in_this_method": false}, "notes_on_the_results": {"notes": ["Because of the f moments of Pu, none of the figures below is given as a value.", "They are fitted to E = −Σ J e·e over pairs of unit vectors, so a positive J favours parallel spins. There are 4 couplings, out to 9.3 Å, which take in those of longer bonds. Of the couplings, 1 is too small to tell from none, and taken as none. The fit misses the energies by 0.00 meV per spin, where those energies span 0.19 meV per spin. The spins are Pu 5.0 μB, by the orders' net moments. Spin–orbit coupling is left out, and the functional describes the f moments of Pu badly, so what follows may be far from the truth.", "The chief couplings in meV, each with the first atom's number of such neighbours: Pu–Pu 0.00 (2 at 6.09 Å), 0.00 (2 at 6.90 Å), +0.09 (2 at 8.96 Å).", "All of one atom's couplings add up to: Pu +0.20 meV.", "In the model this order is stable against every small turn, so no spiral, canting or other order lies lower.", "In a classical Monte Carlo (UppASD) it orders at 0.19 K, against 0.76 K in mean field. In one direction its order has next to no stiffness, since its layers or chains are hardly coupled or since couplings cancel, and a lone layer or chain of such spins never quite orders. So the Monte Carlo's figure is only an estimate: the temperature at which the order spreads across the finite sample that was simulated, or across one of its layers. Whether and where the real crystal orders would depend on its anisotropy and on quantum fluctuations, which are left out. The Curie–Weiss temperature is +0.76 K for these classical spins.", "Magnons, by UppASD's linear spin-wave theory without anisotropy: their band is 0.15 meV wide, and the long waves depend too much on distant couplings to be settled.", "The remaining notes are on the crystal's structure and ground state.", "The ground state's moments on plutonium are the spins alone, without the orbital moments that spin–orbit coupling brings. The real moments on plutonium, and their order, may be quite different, or they may vanish.", "The magnetic order is undecided, since the lowest states are too close to rank with confidence."]}, "run_times": {"this_property": ["r²SCAN+U single point, 14 runs (24 atoms, spin-polarised): from 22 s (12 k-points) to 86 s (16 k-points) on 16 vCPUs, summing to 11 min.", "UppASD, classical Heisenberg Monte Carlo temperature scan with the model's ground state and spin waves (1 spin and 3 couplings per cell, supercells of some thousands of spins): 18 s on 16 vCPUs (AMD EPYC).", "Together these used 3.1 vCPU-hours."]}}